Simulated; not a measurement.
{"formula": "KAc2US6", "space_group": "R3", "property": "relaxed structure and formation energy", "method": {"name": "r²SCAN+rVV10", "program": "dft", "known_error": "On compounds of Pa to Cm in our tests, with or without rVV10, it missed over 50 measured formation enthalpies by 0.07 to 0.08 eV per atom and 147 volumes by 2.2% on average."}, "notes": ["A learned potential took the relaxation's first steps, and DFT finished it. No distortion of lower symmetry was looked for, except any that an order of spins or orbitals brings, so the crystal may be unstable against one.", "The values with spin–orbit coupling rest on a further run, with no atom moved and the spins started along c. All the others leave it out. With Pa to Cm we haven't tested the coupling's effect on the formation energy against measurement, and it can differ much between functionals and between programs.", "The hull is built from a list of measured and predicted phases of these elements, in the same method. Most of those were relaxed by a learned potential and then loosely by DFT, which in a few left the potential's cell as it was.", "In our tests the cohesive energies of Th to Cm missed by up to 1 eV per atom.", "A label such as Ac1 counts that element's sites, in the structure's order.", "The formation energy is relative to bcc K, fcc Ac, α-U and orthorhombic S₈.", "Our list of phases has no other structure of this formula, so none was compared.", "A partly filled 5f shell has several states in r²SCAN, and a calculation can end in one that is up to 0.1 eV per atom above the lowest, with another gap and another ranking of the magnetic orders.", "The moments on uranium are the spins alone, without the orbital moment, which opposes the spin and is usually as large or larger. The real moments on uranium, and their order, may be quite different, or they may vanish.", "Actinium and uranium have no stable isotopes, so this crystal is radioactive.", "With spin–orbit coupling a gap in r²SCAN+rVV10 is usually too narrow, so it needn't be nearer the real one than the gap without.", "r²SCAN+rVV10 can choose the wrong magnetic order, or give one to a crystal that really has none."], "caution": "Some of these results are doubtful; see the notes after them.", "values": {"formation_energy_eV_per_atom": -2.02, "energy_above_hull_meV_per_atom": 111, "cohesive_energy_eV_per_atom": 5.33, "band_gap_eV": 1.44, "gap_is_direct": true, "least_direct_gap_eV": 1.44, "density_g_per_cm3": 5.1, "volume_Å3_per_atom": 30.08, "magnetic_order": "ferromagnetic", "kind_of_order_is_decided_in_this_method": false, "net_moment_μB_per_formula_unit": 1.0, "formation_energy_with_spin_orbit_eV_per_atom": -2.028, "band_gap_with_spin_orbit_eV": 1.21, "dimensions_of_bonding": 3, "is_polar": true, "nearest_neighbours_Å": {"U–S": 2.62, "Ac–S": 2.92, "K–S": 3.0}, "neighbours": {"K": "6 S (3 at 3.00 and 3 at 3.22 Å) [KS₆ octahedron, angles 80 to 107°]", "Ac1": "6 S (3 at 2.92 and 3 at 3.04 Å) [AcS₆ octahedron, angles 73 to 106°]", "Ac2": "6 S (3 at 2.98 and 3 at 3.03 Å) [AcS₆ octahedron, angles 70 to 109°]", "U": "6 S (3 at 2.62 and 3 at 2.64 Å) [US₆ octahedron, angles 83 to 96°]", "S1": "1 U at 2.64 Å, 2 Ac at 2.98 and 3.04 Å and 1 K at 3.22 Å", "S2": "1 U at 2.62 Å, 2 Ac at 2.92 and 3.03 Å and 1 K at 3.00 Å"}, "shortest_distances_of_other_pairs_Å": {"Ac–U": 3.95}, "lowest_mixture_of_other_formulas": [{"formula": "Ac2US5", "space_group": "Pnma", "share_of_atoms": 0.533, "formation_energy_eV_per_atom": -2.349, "structure_is_by_analogy": true}, {"formula": "K3US4", "space_group": "P2/c", "share_of_atoms": 0.267, "formation_energy_eV_per_atom": -1.636, "structure_is_from": "Alexandria"}, {"formula": "AcS2", "space_group": "Pnma", "share_of_atoms": 0.2, "formation_energy_eV_per_atom": -2.207, "structure_is_by_analogy": true}], "energy_above_that_mixture_meV_per_atom": 111}, "structure": {"cell": {"a": 7.425, "c": 18.901}, "sites": [["K", "3a", 0, 0, 0], ["Ac", "3a", 0, 0, 0.214], ["Ac", "3a", 0, 0, 0.7282], ["U", "3a", 0, 0, 0.5191], ["S", "9b", 0.0498, 0.3428, 0.1143], ["S", "9b", 0.0681, 0.6766, 0.2745]], "relaxed_in": "r²SCAN+rVV10", "before_relaxation": {"source": "a calculated one from the Alexandria database", "space_group": "R3", "cell": {"a": 7.452, "c": 19.457}, "sites": [["K", "3a", 0, 0, 0], ["Ac", "3a", 0, 0, 0.2116], ["Ac", "3a", 0, 0, 0.7267], ["U", "3a", 0, 0, 0.5231], ["S", "9b", 0.0431, 0.3466, 0.1196], ["S", "9b", 0.076, 0.689, 0.2767]]}}, "notes_on_the_results": {"notes": ["Another state ties with parallel spins, which are shown by convention.", "Through its 6 S, Ac1 shares edges with 3 U, and corners with 6 Ac (Ac–S–Ac 118 to 134°). Through its 6 S, Ac2 shares a face with 1 U, and corners with 6 Ac (Ac–S–Ac 118 to 134°) and 3 U. Through its 6 S, U shares a face with 1 Ac, edges with 3 Ac, and corners with 3 Ac. That count leaves out K.", "The magnetic order is undecided, since the lowest states are too close to rank with confidence. The spins lie 7.4 Å or more apart and hardly couple, so they would be paramagnetic at all but the lowest temperatures.", "The band gap is direct, at the zone-boundary point k = (0, 0, 1.5). Both edges of the gap belong to the majority spin. The valence bands are as high at the zone-boundary point k = (0.5, 0, 0.5), to within 0.01 eV. r²SCAN puts the filled 5f levels of uranium too high and the empty ones too low, so the real gap may be much wider than r²SCAN's. Here k is in the reciprocal axes of the conventional cell."]}, "run_times": {"relaxation_and_ground_state": ["The learned potential PET-OMat, first guess at the structure, which DFT may not use (10 atoms): 8 s on 4 vCPUs (Intel Xeon).", "r²SCAN+rVV10 single point, 5 runs: from 13 s (10 atoms, 3×3×3 k-mesh, light settings) to 68 s (10 atoms, 3×3×3 k-mesh, spin-polarised) on 4 vCPUs (Intel Xeon), summing to 3.6 min.", "r²SCAN+rVV10 single point, 5 runs (spin-polarised): from 21 s (20 atoms, 16 k-points, light settings) to 72 s (20 atoms, 64 k-points) on 16 vCPUs (Intel Xeon), summing to 3.6 min.", "r²SCAN+rVV10 relaxation (10 atoms, 3×3×3 k-mesh, spin-polarised, 7 steps): 2.3 min on 16 vCPUs (Intel Xeon).", "r²SCAN+rVV10 single point with band energies, 2 runs (10 atoms, 128 k-points, spin-polarised): 50 s (bands at 42 k-points) and 67 s (bands at 18 k-points) on 16 vCPUs (Intel Xeon).", "r²SCAN+rVV10 single point with band energies (10 atoms, 3×3×3 k-mesh, bands at 15 k-points, spin-polarised): 2.1 min on 4 vCPUs (Intel Xeon).", "r²SCAN+rVV10+SOC single point with band energies, 2 runs (10 atoms, 3×3×3 k-mesh): 1.8 min (bands at 15 k-points) and 5.4 min (with a search for the band edges over many further k-points) on 16 vCPUs (Intel Xeon).", "Together these used 4.4 vCPU-hours."]}}